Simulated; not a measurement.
{"formula": "ScHf3Al8", "space_group": "R3m", "property": "orbital make-up of the electronic states", "method": {"name": "r²SCAN, with Löwdin's projections of the states", "program": "our DFT code", "known_error": "In our tests on 61 crystals, our DFT code and VASP agreed within 0.05 eV on a centre and 1 point on a share nine times in ten, but another choice of orbitals often changes a share by 10 to 60% of itself, and typically moves a centre by 0.1 eV, or by 0.3 for an early metal's d and 0.7 for a metal's p."}, "notes": ["Our DFT code projects the states on free atoms' orbitals, made orthogonal by Löwdin's method, and our own script averages over energy, so counts and shares are approximate.", "A shell's centre is the mean energy of the middle 80% of its filled states, over all its element's atoms, and its marks are the means around their 10% and 90% points. Its count includes its share of the bonds, so a formally empty shell has one too.", "Energies are from the Fermi level, and states are counted down to −17 eV. A shell may have gaps between its marks, so its centre is a mean and needn't be a level. Weight in a distant band can pull a mark far out, and the centre too.", "Densities of states are of both spins, and are converged to about 5%, except beside narrow peaks and in dips. Those at the Fermi level are averaged over about 0.1 eV, so beside a steep edge they take in its tail.", "The rest of the states lies in shells that aren't named, such as most elements' outer s, or in no orbital, as between the atoms. Most metals' empty p shells aren't projected on, so their neighbours' counts and shares take in part of that weight.", "The d shell of Sc is wide enough to take in part of the neighbours' states, so its weight in the filled states and at the Fermi level can be too high.", "These states are calculated without spin–orbit coupling, which would split Hf 5d."], "structure": {"cell": {"a": 5.273, "c": 25.838}, "sites": [["Sc", "3a", 0, 0, 0], ["Hf", "3a", 0, 0, 0.1255], ["Hf", "3a", 0, 0, 0.5002], ["Hf", "3a", 0, 0, 0.6242], ["Al", "3a", 0, 0, 0.3123], ["Al", "3a", 0, 0, 0.8124], ["Al", "9b", 0.1666, 0.8334, 0.3963], ["Al", "9b", 0.167, 0.833, 0.8953]], "relaxed_in": "r²SCAN", "starting_structure": "a calculated one from the Alexandria database"}, "values": {"filled_shells": {"Sc 3d": {"electrons_per_atom": 1.9, "centre_eV": -1.73, "lower_mark_eV": -4.9, "upper_mark_eV": -0.4}, "Hf 5d": {"electrons_per_atom": 3.2, "centre_eV": -2.04, "lower_mark_eV": -5.4, "upper_mark_eV": -0.5}, "Al 3p": {"electrons_per_atom": 2.3, "centre_eV": -3.99, "lower_mark_eV": -8.2, "upper_mark_eV": -1.2}}, "states_at_the_fermi_level_per_eV_per_atom": 0.37, "mean_states_per_eV_per_atom_in_ranges_from_the_fermi_level": {"−1.5 to 0 eV": 0.49, "−0.3 to 0 eV": 0.27, "0 to 0.3 eV": 0.33, "0 to 1.5 eV": 0.56}, "shares_at_the_fermi_level_percent": {"Hf 5d": 62, "Sc 3d": 18, "Al 3p": 8, "the rest": 12}, "states_at_the_fermi_level_per_eV_per_atom_of_its_element": {"Sc 3d": 0.79, "Hf 5d": 0.91, "Al 3p": 0.046}}, "ground_state": {"method": "r²SCAN", "program": "our DFT code", "energy_above_hull_meV_per_atom": 6, "magnetic_order": "none"}, "notes_on_the_results": {"notes": ["Within 1.5 eV of the Fermi level the density of states, per eV and atom and averaged over about 0.1 eV, is highest (0.85) at the upper end of that range. Within 1.5 eV of the Fermi level it is lowest (0.17) at +0.25 eV."]}, "run_times": {"this_property": ["Our DFT code, r²SCAN single point with density of states (12 atoms, 8×8×8 k-mesh, 15×15×15 k-mesh for the density of states): 58 s on 16 vCPUs (AMD EPYC)."]}}